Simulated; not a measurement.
{"formula": "BaRhPdSn2", "space_group": "P4/nmm", "property": "electric field gradients and quadrupole couplings", "method": {"name": "r²SCAN", "program": "our DFT code", "known_error": "In our tests on 74 crystals, 83 quadrupole couplings of various elements lay typically 10% from the measured ones, and within 25% four times in five, though small ones can be far off."}, "notes": ["The gradients are for atoms at rest. Vzz is the tensor's principal value of largest size. A coupling is the size of eQVzz/h, for the isotope's tabulated quadrupole moment Q (Stone, IAEA, INDC(NDS)-0833, 2021). A site's number counts its element's sites in the structure's order.", "Spin–orbit coupling is left out, which can move the gradients at and beside Sn. In our tests it moved some heavy elements' by next to nothing, and Bi's in Bi₂Se₃ by over half.", "The gradient at Pd is what is left of large parts that cancel. In our repeats of gradients over 0.3 × 10²¹ V/m² that passed our other checks, our DFT code's and VASP's sizes differed by over a quarter at 3 of 36 sites of Pd and 12 of 55 of Pt."], "caution": "Some of these results are doubtful; see the notes after them.", "values": {"sites": {"Ba": {"Vzz_1e21_V_per_m2": -0.73, "asymmetry": 0.0, "Vzz_axis": "along c", "isotope": "137Ba", "quadrupole_coupling_size_MHz": 4.17, "highest_NQR_line_MHz": 2.09}, "Rh": {"Vzz_1e21_V_per_m2": -0.52, "asymmetry": 0.0}, "Pd": {"Vzz_1e21_V_per_m2": -3.32, "asymmetry": 0.0, "isotope": "105Pd", "quadrupole_coupling_size_MHz": 53.0, "highest_NQR_line_MHz": 15.9}, "Sn1": {"Vzz_1e21_V_per_m2": -15.9, "asymmetry": 0.0}, "Sn2": {"Vzz_1e21_V_per_m2": -3.95, "asymmetry": 0.0}}}, "structure": {"origin_choice": 2, "cell": {"a": 4.597, "c": 11.303}, "sites": [["Ba", "2c", 0.25, 0.25, 0.2464], ["Rh", "2a", 0.75, 0.25, 0], ["Pd", "2c", 0.25, 0.25, 0.6327], ["Sn", "2b", 0.75, 0.25, 0.5], ["Sn", "2c", 0.25, 0.25, 0.8828]], "relaxed_in": "r²SCAN", "starting_structure": "a calculated one from the Open Quantum Materials Database"}, "ground_state": {"method": "r²SCAN", "program": "our DFT code", "energy_above_hull_meV_per_atom": 2, "magnetic_order": "none"}, "notes_on_the_results": {"notes": ["At Ba, a coarser mesh of k-points changes the gradient by 6%.", "At Rh, Pd, Sn1 and Sn2, a coarser mesh of k-points may change the gradient by up to a quarter, or by 0.04 × 10²¹ V/m² where it is small."]}, "run_times": {"this_property": ["Our DFT code, r²SCAN single point with electric field gradients (10 atoms, 1,620 k-points): 23 s on 16 vCPUs (AMD EPYC).", "Our DFT code, r²SCAN single point with electric field gradients (10 atoms, 768 k-points): 37 s on 4 vCPUs (AMD EPYC).", "Together these used 8.6 vCPU-minutes."]}}